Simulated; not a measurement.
{"material": "Li2IrIn", "structure_type": "space group F-43m", "space_group": "F-43m (216)", "method": "Plane-wave PAW DFT, on a perfect, fully ordered crystal. r²SCAN, PBEsol and RPBE each relaxed it at 0 K within its space group, and searched its primitive cell for a lower electronic or magnetic state. Each keeps its own lattice. The main method is r²SCAN, whose lattice and moments any further method takes, with no such search. Spin–orbit coupling is left out unless it's named. The linearised Boltzmann equation was solved with harmonic phonons and their couplings from density-functional perturbation theory. It leaves out thermal expansion, anharmonicity, defects, and scattering by other electrons or by spins. A mean resistivity is that of the mean conductivity. A mean free path is the Fermi surface's ρλ over the resistivity, unless it's weighted by the current.", "lab_check": "This method missed its lab check. At room temperature the main method differed from the measured phonon-limited resistivities of 10 compounds by a factor of 1.6 on average (7 too low). Studies of one compound can differ by 70%. It differed from 16 less certain values, most of which include defects' resistance, by a factor of 1.9 on average (15 too low).", "conventional_cell_by_method": {"r²SCAN": {"a_A": 6.2637}, "PBEsol": {"a_A": 6.2321}, "RPBE": {"a_A": 6.3746}}, "primitive_cell_in_r²SCAN": {"vectors_A": [[0.0, 3.1319, 3.1319], [3.1319, 0.0, 3.1319], [3.1319, 3.1319, 0.0]], "fractional_sites": [["Li", 0.0, 0.0, 0.0], ["Li", 0.25, 0.25, 0.25], ["Ir", 0.5, 0.5, 0.5], ["In", 0.75, 0.75, 0.75]]}, "by_method": {"r²SCAN": {"resistivity_uohm_cm": {"295 K": 7.6, "373 K": 9.84, "673 K": 18.4}, "at_295_K": {"mean_free_path_nm": 15.2, "current_weighted_mean_free_path_nm": 16.3}, "on_the_0_K_Fermi_surface": {"electron_phonon_coupling": 0.268, "transport_coupling": 0.263, "log_mean_phonon_meV": 11.7, "squared_plasma_energy_eV2": 37.7}}, "PBEsol": {"resistivity_uohm_cm": {"295 K": 7.38, "373 K": 9.57, "673 K": 17.9}, "at_295_K": {"mean_free_path_nm": 15.3, "current_weighted_mean_free_path_nm": 16.4}, "on_the_0_K_Fermi_surface": {"electron_phonon_coupling": 0.255, "transport_coupling": 0.249, "log_mean_phonon_meV": 11.4, "squared_plasma_energy_eV2": 36.8}}, "RPBE": {"resistivity_uohm_cm": {"295 K": 8.59, "373 K": 11.1, "673 K": 20.7}, "at_295_K": {"mean_free_path_nm": 14.0, "current_weighted_mean_free_path_nm": 15.0}, "on_the_0_K_Fermi_surface": {"electron_phonon_coupling": 0.265, "transport_coupling": 0.257, "log_mean_phonon_meV": 10.8, "squared_plasma_energy_eV2": 32.9}}, "r²SCAN with spin–orbit coupling": {"resistivity_uohm_cm": {"295 K": 9.17, "373 K": 11.9, "673 K": 22.1}, "at_295_K": {"mean_free_path_nm": 12.9, "current_weighted_mean_free_path_nm": 13.8}, "on_the_0_K_Fermi_surface": {"electron_phonon_coupling": 0.281, "transport_coupling": 0.279, "log_mean_phonon_meV": 11.6, "squared_plasma_energy_eV2": 33.5}}}, "mean_resistivity_at_295_K": {"range_across_methods_as_percent_of_their_mean": 22.0, "over_copper's_in_the_same_functional": {"r²SCAN": 4.58, "PBEsol": 4.55, "RPBE": 4.61, "r²SCAN with spin–orbit coupling": 5.53}}, "convergence_in_r²SCAN_at_295_K": {"meshes": {"electrons": [16, 16, 16], "phonons": [4, 4, 4], "scattering": [16, 16, 16]}, "compared_with": "only a scattering mesh of half the divisions", "largest_change_of_the_resistivity_along_an_axis_percent": 0.0}, "run_times": ["r²SCAN relaxation of the crystal, with a search for lower electronic states, in the DFT code (4 atoms): 35 s on 32 vCPUs (AMD EPYC).", "PBEsol relaxation of the crystal, with a search for lower electronic states, in the DFT code (4 atoms): 29 s on 32 vCPUs (AMD EPYC 9755).", "RPBE relaxation of the crystal, with a search for lower electronic states, in the DFT code (4 atoms): 31 s on 32 vCPUs (Intel Xeon).", "r²SCAN phonons and phonon-limited resistivity, in the DFT code, 2 runs (4 atoms): 545 to 702 s each on 32 vCPUs (Intel Xeon).", "PBEsol phonons and phonon-limited resistivity, in the DFT code, 2 runs (4 atoms): 148 to 388 s each on 32 vCPUs (AMD EPYC, AMD EPYC 9755).", "RPBE phonons and phonon-limited resistivity, in the DFT code, 2 runs (4 atoms): 138 to 407 s each on 32 vCPUs (AMD EPYC, AMD EPYC 9755).", "r²SCAN with spin–orbit coupling phonons and phonon-limited resistivity, in the DFT code, 2 runs (4 atoms): 1,363 to 2,360 s each on 32 vCPUs (Intel Xeon)."]}